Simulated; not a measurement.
{"formula": "NiZnGe", "space_group": "P4/nmm", "property": "optical response and colour of a metal", "method": {"name": "r²SCAN", "program": "dft", "known_error": "In our tests on 21 metals, its reflectance near 633 nm missed the measured one by 4 percentage points in the median, but by 19 to 28 in copper, TiN and AuAl₂, and in an earlier test by 38 in VN."}, "notes": ["The spectrum is that of independent particles, without local fields or spin–orbit coupling. The free electrons' damping isn't calculated, but taken as 0.1 eV. The transitions between bands are smeared by 0.1 eV, and their lifetimes, which would smooth peaks and dips, are left out.", "A reflectance is a flat surface's at normal incidence, and the colour is that of its mirror reflection in daylight. They and ε are means over polarisations. The film is free-standing and has that mean ε, and the sunlight is AM1.5G. The sphere is far smaller than the wavelength, and a value for a range is a mean over photon energy. The dip is the lowest clear local minimum from 390 to 750 nm, and its place is only rough.", "The lowest plasmon is taken as the first energy at which ε₁ rises through zero with an ε₂ under 2, or under 5 if that zero is sharp. The strongest peak of energy loss can lie far higher. Over 8 eV ε₁ often grazes zero, so the plasmon can be many eV wide, and another zero could have counted. Its energy hasn't been tested against measurement."], "caution": "The crystal's structure or ground state is in some doubt; see the notes after the results.", "structure": {"origin_choice": 2, "cell": {"a": 3.869, "c": 5.631}, "sites": [["Ni", "2a", 0.75, 0.25, 0], ["Zn", "2c", 0.25, 0.25, 0.2937], ["Ge", "2c", 0.25, 0.25, 0.7362]], "relaxed_in": "r²SCAN", "starting_structure": "a calculated one from the Alexandria database"}, "values": {"unscreened_plasma_energy_of_free_electrons_eV": 6.17, "polarisation_of_plasmon_and_onset": "none, as they are those of the mean ε", "lowest_plasmon_eV": 16.12, "interband_onset_eV": null, "reflectance_percent": {"450 nm": 43, "550 nm": 49, "633 nm": 46, "650 nm": 47}, "permittivity_at_633_nm": {"ε1": -0.58, "ε2": 13}, "dip_in_reflectance": {"wavelength_nm": 420, "reflectance_percent": 39}, "interband_ε2": {"0.5 eV": 39, "0.75 eV": 33, "1 eV": 25, "1.25 eV": 15, "1.5 eV": 12, "2 eV": 13, "3 eV": 12, "5 eV": 8.8}, "plasmonic_quality_−ε1/ε2_at_633_nm": 0.04, "colour_CIELAB": {"L*": 74, "a*": -4, "b*": 5, "C*": 6}, "sunlight_absorbed_by_an_opaque_piece_percent": 39, "daylight_through_a_10_nm_film_percent": 32, "width_of_hyperbolic_range_eV": 0.0, "absorption_of_a_small_sphere_in_water_um2_per_um3": {"400 to 700 nm": 17, "700 to 1350 nm": 7.2}, "mean_interband_ε2_from_800_to_2500_nm": 24}, "ground_state": {"method": "r²SCAN", "program": "dft", "energy_above_hull_meV_per_atom": 48, "magnetic_order": "none"}, "notes_on_the_results": {"notes": ["The free electrons' plasma energy is 6.17 eV (6.2 across c and 6.1 along c). The mean ε₁ first rises through zero at 2.01 eV, but with an ε₂ of 13 that is too damped to count as a plasmon. The lowest zero that is sharp, or has little loss, is the plasmon at 16.12 eV.", "Up to 8 eV, the mean ε₂ of the transitions between bands has a local peak of 18 at 3.4 eV. It is already over 1 at 0.3 eV, the lowest energy that is looked at, so no onset is given. A clear window, in which it stays under 1 just above the plasmon, is looked for only where the plasmon lies under 5 eV.", "At 633 nm, by axis, ε is −1.8 + 16i across c and 1.8 + 7.8i along c. Depending on the polarisation, it reflects 52% across c and 34% along c, a contrast of 18 points.", "Between 0.5 and 5 eV, a small sphere of it in water absorbs with its most prominent peak at 2.79 eV, where its cross-section for each volume is 22 μm² per μm³ and ε is 0.43 + 11i for the polarisation that absorbs most. By 5 eV that cross-section has risen further, to 59. The sphere's plasmon needs ε₁ near −3.5 and a small ε₂.", "From 1.88 eV to 2.75 eV, ε₁ is negative for one polarisation and positive for another, and that is the widest of several such stretches. But to count as hyperbolic it has to be larger in size than ε₂ in both, and no such range is 0.05 eV wide. Within that stretch it comes nearest at 2.28 eV, where ε is −2.5 + 14i across c and 6.7 + 14i along c.", "The remaining notes are on the crystal's structure and ground state.", "Another structure of this formula, one built by analogy with a form of MgNiGe, in space group Pnma, lies 29 meV per atom below the crystal."]}, "run_times": {"this_property": ["r²SCAN single point with independent-particle optics (6 atoms, 720 k-points, 180-point k-mesh for the optics, 83 bands, k·p interpolation between the k-points): 1.9 min on 4 vCPUs (Intel Xeon)."]}}